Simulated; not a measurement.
{"material": "amorphous As₂₆Si₂₃Te₅₁", "nominal_atomic_percent": {"As": 26.0, "Si": 23.0, "Te": 51.0}, "how_its_cells_were_made": "A learned potential (a NEP) cooled 6 melts of about 100 atoms (starting temperature 1200 K) at 0.7 K/ps, under 0.3 GPa, and another, PET-MAD, annealed them. VASP, in r²SCAN+rVV10 without spin, then relaxed each glass's atoms and volume at 0 K. The melts were cooled under a load, which was chosen to bring six trial glasses near their measured densities. So fast a quench leaves more disorder than a real glass has, and the composition may really crystallise or unmix.", "cell": "Number 3 of 6. One cell's values scatter about the glass's.", "atoms_in_the_cell": {"As": 26, "Si": 23, "Te": 51}, "structure": {"method": "A learned potential's quench, last relaxed in r²SCAN+rVV10 by our DFT code.", "cubic_cell_side_angstrom": 14.75, "positions_angstrom": {"As": [[10.5, 9.16, 10.04], [14.5, 10.77, 1.51], [0.19, 7.54, 0.03], [14.51, 6.35, 9.26], [3.16, 7.66, 9.39], [6.94, 9.22, 5.11], [1.91, 5.11, 12.29], [14.38, 5.36, 3.31], [4.98, 13.56, 1.73], [3.88, 5.91, 5.2], [10.06, 11.57, 9.95], [1.21, 7.26, 3.48], [6.53, 9.11, 9.25], [1.22, 1.05, 12.57], [7.47, 10.57, 0.4], [5.73, 8.03, 3.22], [3.54, 10.16, 0.38], [5.85, 2.61, 5.78], [1.72, 9.87, 10.75], [7.71, 2.8, 8.78], [13.81, 2.85, 6.09], [14.48, 8.35, 10.82], [12.38, 11.77, 4.11], [2.85, 12.51, 0.86], [0.11, 3.34, 12.49], [7.05, 13.89, 6.81]], "Si": [[1.2, 9.68, 14.74], [8.74, 8.48, 8.58], [14.39, 14.68, 8.31], [11.16, 4.28, 3.68], [5.4, 7.01, 9.0], [0.15, 6.75, 12.55], [6.22, 0.41, 4.95], [6.17, 11.52, 2.22], [9.54, 2.59, 10.34], [6.33, 1.27, 9.96], [2.07, 5.12, 6.48], [7.4, 3.07, 4.02], [4.66, 0.4, 13.12], [4.39, 3.74, 4.26], [13.11, 12.75, 7.86], [7.58, 0.03, 11.53], [0.74, 4.03, 4.89], [9.84, 10.54, 1.16], [8.13, 5.85, 11.16], [4.46, 9.93, 2.57], [7.4, 8.44, 1.51], [1.43, 11.86, 2.74], [1.93, 5.65, 9.95]], "Te": [[0.85, 0.97, 6.37], [2.86, 1.29, 14.64], [5.02, 14.69, 8.27], [13.87, 8.84, 3.12], [11.58, 3.33, 8.97], [8.91, 0.92, 7.36], [8.08, 8.02, 12.44], [2.31, 6.52, 1.15], [6.8, 6.65, 14.57], [10.75, 12.69, 2.21], [7.7, 11.56, 4.19], [6.03, 5.99, 6.76], [5.71, 5.29, 10.81], [2.53, 3.68, 8.5], [14.52, 13.39, 3.93], [9.77, 8.35, 2.49], [0.65, 11.17, 12.78], [9.28, 11.45, 12.46], [13.33, 1.45, 10.04], [1.48, 13.71, 9.77], [12.52, 2.13, 3.87], [3.62, 8.45, 11.89], [10.44, 4.43, 1.27], [11.45, 10.11, 13.98], [9.12, 5.99, 8.83], [4.16, 13.89, 4.18], [4.32, 12.72, 12.32], [11.3, 6.89, 14.67], [6.73, 12.43, 10.96], [5.33, 10.01, 7.04], [9.12, 3.94, 12.44], [2.72, 10.35, 4.38], [14.65, 10.83, 7.24], [9.11, 4.55, 5.12], [2.27, 12.36, 7.46], [5.88, 4.06, 2.22], [9.66, 8.89, 6.27], [11.28, 13.12, 6.15], [10.07, 0.27, 11.23], [12.39, 1.97, 14.62], [7.04, 0.53, 13.93], [2.28, 2.64, 3.46], [14.57, 3.55, 0.34], [4.4, 2.14, 11.33], [12.5, 5.82, 12.37], [12.53, 12.26, 10.3], [8.13, 0.76, 3.29], [0.78, 7.25, 7.03], [12.02, 8.88, 7.91], [12.45, 6.05, 4.95], [13.99, 14.56, 13.72]]}}, "density": {"method": "The volume that VASP's r²SCAN+rVV10 gave after the learned potential's quench.", "known_error": "It was about 4% under the measured density in 32 chalcogenide glasses and films.", "g_per_cm3": 4.71}, "thermal_conductivity": {"method": "Calculated by the harmonic theory of Allen and Feldman, in r²SCAN+rVV10 without spin, by our plane-wave PAW DFT code. That relaxed the cell's atoms again at its volume, to 0.003 eV/Å, and found its force constants by perturbation theory, at 300 eV and Γ. They were interpolated to 4×4×4 wavevectors, with the long-ranged forces of the Born charges. A mode's diffusivity sums its couplings to the others by the heat flux, and we gave that sum's delta function a Gaussian's standard deviation of 0.37 meV, which is four spacings of the lower half of the modes. The modes have Bose–Einstein statistics, and the structure is frozen at every temperature. Anharmonicity, the long free paths of sound waves, any electrons' heat and a film's interfaces are left out.", "known_error": "It usually reads low, and it failed its check on changes. For about 35 chalcogenide glasses and films at room temperature, it gave a median of about 0.75 of the measured value, and 0.6 to 1.15 for eight in ten. Most bulk selenides read about 0.7, as did Ge₂Sb₂Te₅, the best-measured film, while one laboratory's films and two Te-rich glasses mostly read high. It followed the changes among bulk Ge–Ga–Se glasses, but among like tellurides it did worse than assuming none. Other temperatures are unchecked, and many such glasses soften or crystallise below 600 K.", "at_300_k_w_per_m_k": 0.118, "along_x_y_and_z_at_300_k_w_per_m_k": [0.124, 0.109, 0.12], "by_temperature_w_per_m_k": {"100 K": 0.108, "150 K": 0.113, "200 K": 0.116, "250 K": 0.117, "300 K": 0.118, "400 K": 0.119, "500 K": 0.119, "600 K": 0.119}}, "dielectric_response": {"method": "Perturbation theory in r²SCAN+rVV10 by our DFT code, on one shifted k-point, with the ions' part from the harmonic modes at Γ. One soft mode can dominate that part in a cell.", "known_error": "These weren't checked against measurements, and defect levels in a quenched cell's gap can inflate them. In 99 chalcogenide cells the electronic constant was a median 6% above that of a method in VASP, and the static one 9%. In this cell, the program warned that the k-points may be too few for this response.", "electronic_dielectric_constant": 10.8, "static_dielectric_constant": 14.4, "mean_born_charges_e": {"As": 0.01, "Si": 1.69, "Te": -0.77}}, "run_times": ["r²SCAN+rVV10 relaxation, perturbation theory with a field and Allen–Feldman sums in our DFT code (100 atoms): 1,101 s on 16 vCPUs (AMD EPYC)."]}